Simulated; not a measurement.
{"formula": "LaRh2SbAs", "space_group": "P4/nmm", "property": "relaxed structure and formation energy", "method": {"name": "r²SCAN", "program": "dft", "known_error": "On compounds other than oxides and halides in our tests, it missed measured formation enthalpies by 0.06 eV per atom and volumes by 1.6% on average. Its competing phases and elements may have used any of our builds. Put on one zero, their energies agreed within 0.13 meV per atom in nine of ten, but about one magnetic run in fifty ended in another state."}, "notes": ["A learned potential took the relaxation's first steps, and DFT finished it. No distortion of lower symmetry was looked for, except any that an order of spins or orbitals brings, so the crystal may be unstable against one.", "The values with spin–orbit coupling rest on a further run, with no atom moved and the spins started along c. All the others leave it out.", "The hull is built from a list of measured and predicted phases of these elements, in the same method. Most of those were relaxed by a learned potential and then loosely by DFT, which in a few left the potential's cell as it was.", "In our tests the cohesive energies of 22 transition metals missed by 0.4 eV per atom on average, and a compound carries its elements' errors in proportion.", "The states at the Fermi level are averaged over about 0.1 eV.", "A label such as Rh1 counts that element's sites, in the structure's order.", "Our list of phases has no other structure of this formula, so none was compared.", "The magnetic orders were compared without spin–orbit coupling, which is strong on Rh, and can change which is lowest."], "caution": "Some of these results are doubtful; see the notes after them.", "values": {"formation_energy_eV_per_atom": -1.038, "energy_above_hull_meV_per_atom": 0, "cohesive_energy_eV_per_atom": 5.08, "band_gap_eV": 0.0, "states_at_fermi_level_per_eV_per_atom": 0.52, "unenhanced_sommerfeld_coefficient_mJ_per_K2_per_mol_of_atoms": 1.24, "density_g_per_cm3": 8.87, "volume_Å3_per_atom": 20.27, "magnetic_order": "antiferromagnetic", "kind_of_order_is_decided_in_this_method": false, "net_moment_μB_per_formula_unit": 0.0, "formation_energy_with_spin_orbit_eV_per_atom": -1.035, "band_gap_with_spin_orbit_eV": 0.0, "states_at_fermi_level_with_spin_orbit_per_eV_per_atom": 0.53, "dimensions_of_bonding": 3, "is_polar": false, "nearest_neighbours_Å": {"Rh–As": 2.46, "Rh–Sb": 2.63, "La–As": 3.25}, "neighbours": {"La": "4 As at 3.25 Å, 9 Rh (1 at 3.38, 4 at 3.43 and 4 at 3.52 Å) and 4 Sb at 3.42 Å", "Rh1": "4 Sb at 2.64 Å, 4 Rh at 3.16 Å and 4 La at 3.52 Å", "Rh2": "4 As at 2.46 Å, 1 Sb at 2.63 Å and 5 La (1 at 3.38 and 4 at 3.43 Å)", "Sb": "5 Rh (1 at 2.63 and 4 at 2.64 Å) and 4 La at 3.42 Å", "As": "4 Rh at 2.46 Å and 4 La at 3.25 Å [distorted AsRh₄La₄ triangular dodecahedron]"}, "lowest_mixture_of_other_formulas": [{"formula": "LaRh3As2", "space_group": "C2/m", "share_of_atoms": 0.4, "formation_energy_eV_per_atom": -0.96, "structure_is_from": "Alexandria"}, {"formula": "LaRh2Sb2", "space_group": "P4/nmm", "share_of_atoms": 0.333, "formation_energy_eV_per_atom": -0.944, "structure_is_by_analogy": true}, {"formula": "LaAs", "space_group": "Fm-3m", "share_of_atoms": 0.133, "formation_energy_eV_per_atom": -1.838, "structure_is_from": "the Materials Project"}, {"formula": "RhSb", "space_group": "Pnma", "share_of_atoms": 0.133, "formation_energy_eV_per_atom": -0.524, "structure_is_from": "the Materials Project"}], "energy_above_that_mixture_meV_per_atom": -24}, "structure": {"origin_choice": 2, "cell": {"a": 4.473, "c": 10.131}, "sites": [["La", "2c", 0.25, 0.25, 0.2679], ["Rh", "2a", 0.75, 0.25, 0], ["Rh", "2c", 0.25, 0.25, 0.6019], ["Sb", "2c", 0.25, 0.25, 0.8613], ["As", "2b", 0.75, 0.25, 0.5]], "relaxed_in": "r²SCAN", "before_relaxation": {"source": "a calculated one from the Open Quantum Materials Database", "space_group": "P4/nmm", "origin_choice": 2, "cell": {"a": 4.474, "c": 10.213}, "sites": [["La", "2c", 0.25, 0.25, 0.2677], ["Rh", "2a", 0.75, 0.25, 0], ["Rh", "2c", 0.25, 0.25, 0.6044], ["Sb", "2c", 0.25, 0.25, 0.8603], ["As", "2b", 0.75, 0.25, 0.5]]}}, "notes_on_the_results": {"notes": ["Through its 4 As, La shares a face with 1 Rh, edges with 4 La and 4 Rh, and corners with 4 La (La–As–La 87°) and 4 Rh. Through its 4 As, Rh2 shares a face with 1 La, edges with 4 La and 4 Rh, and corners with 4 La and 4 Rh (Rh–As–Rh 130°). That count leaves out Sb.", "The formation energy is relative to double hcp La, fcc Rh, rhombohedral Sb and black As (not its usual form).", "The relaxed crystal is itself among the listed phases, one from OQMD.", "The magnetic order is undecided, since the lowest states are too close to rank with confidence. DFT often gives a metal weak moments that the real one lacks, so this one's may not be real."]}, "run_times": {"relaxation_and_ground_state": ["The learned potential PET-MAD, first guess at the structure, which DFT may not use (10 atoms): 10 s on 4 vCPUs (AMD EPYC).", "r²SCAN single point, 8 runs (10 atoms): from 9 s (192 k-points, light settings) to 44 s (192 k-points, spin-polarised, light settings) on 4 vCPUs (AMD EPYC), summing to 2.4 min.", "r²SCAN single point, 9 runs (spin-polarised): from 12 s (10 atoms, 432 k-points) to 60 s (20 atoms, 96 k-points, light settings) on 16 vCPUs (AMD EPYC), summing to 3.9 min.", "r²SCAN relaxation, 2 runs (10 atoms, 196 k-points): 11 s (4 steps) and 19 s (spin-polarised, 5 steps) on 16 vCPUs (AMD EPYC).", "r²SCAN single point with band energies (20 atoms, 256 k-points, bands at 70 k-points, spin-polarised): 52 s on 16 vCPUs (AMD EPYC).", "r²SCAN single point with density of states (20 atoms, 50 k-points, 400-point k-mesh for the density of states, spin-polarised): 28 s on 16 vCPUs (AMD EPYC).", "r²SCAN+SOC single point with density of states (20 atoms, 50 k-points, 400-point k-mesh for the density of states): 82 s on 16 vCPUs (AMD EPYC).", "Together these used 2.1 vCPU-hours."]}}